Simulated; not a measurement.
{"formula": "Sc4CuAuC2", "space_group": "P-6m2", "property": "relaxed structure and formation energy", "method": {"name": "r²SCAN", "program": "dft", "known_error": "On alloys and other crystals with few anions or none in our tests, it missed measured formation enthalpies by 0.05 eV per atom and volumes by 1.5% on average. Its competing phases and elements may have used any of our builds. Put on one zero, their energies agreed within 0.13 meV per atom in nine of ten, but about one magnetic run in fifty ended in another state."}, "notes": ["A learned potential took the relaxation's first steps, and DFT finished it. No distortion of lower symmetry was looked for, except any that an order of spins or orbitals brings, so the crystal may be unstable against one.", "The values with spin–orbit coupling rest on a further run, with no atom moved and the spins started along c. All the others leave it out.", "The hull is built from a list of measured and predicted phases of these elements, in the same method. Most of those were relaxed by a learned potential and then loosely by DFT, which in a few left the potential's cell as it was.", "In our tests the cohesive energies of 22 transition metals missed by 0.4 eV per atom on average, and a compound carries its elements' errors in proportion.", "The states at the Fermi level are averaged over about 0.1 eV.", "A label such as Sc1 counts that element's sites, in the structure's order.", "Our list of phases has no other structure of this formula, so none was compared."], "caution": "Some of these results are doubtful; see the notes after them.", "structure": {"cell": {"a": 3.393, "c": 13.067}, "sites": [["Sc", "2g", 0, 0, 0.3352], ["Sc", "2h", "1/3", "2/3", 0.1511], ["Cu", "1a", 0, 0, 0], ["Au", "1d", "1/3", "2/3", 0.5], ["C", "2i", "2/3", "1/3", 0.2461]], "relaxed_in": "r²SCAN", "before_relaxation": {"source": "a calculated one from the Open Quantum Materials Database", "space_group": "P-6m2", "cell": {"a": 3.399, "c": 13.179}, "sites": [["Sc", "2g", 0, 0, 0.335], ["Sc", "2h", "1/3", "2/3", 0.1527], ["Cu", "1a", 0, 0, 0], ["Au", "1d", "1/3", "2/3", 0.5], ["C", "2i", "2/3", "1/3", 0.2451]]}}, "values": {"formation_energy_eV_per_atom": -0.522, "energy_above_hull_meV_per_atom": 112, "cohesive_energy_eV_per_atom": 5.35, "band_gap_eV": 0.0, "states_at_fermi_level_per_eV_per_atom": 0.53, "unenhanced_sommerfeld_coefficient_mJ_per_K2_per_mol_of_atoms": 1.26, "density_g_per_cm3": 5.92, "volume_Å3_per_atom": 16.29, "magnetic_order": "ferromagnetic", "kind_of_order_is_decided_in_this_method": false, "net_moment_μB_per_formula_unit": 0.91, "formation_energy_with_spin_orbit_eV_per_atom": -0.522, "band_gap_with_spin_orbit_eV": 0.0, "states_at_fermi_level_with_spin_orbit_per_eV_per_atom": 0.54, "dimensions_of_bonding": 3, "is_polar": false, "nearest_neighbours_Å": {"Sc–C": 2.28, "Sc–Cu": 2.78, "Sc–Au": 2.91}, "neighbours": {"Sc1": "3 C at 2.28 Å, 3 Au at 2.91 Å and 9 Sc (3 at 3.10 and 6 at 3.39 Å)", "Sc2": "3 C at 2.32 Å, 3 Cu at 2.78 Å and 9 Sc (3 at 3.10 and 6 at 3.39 Å)", "Cu": "6 Sc at 2.78 Å and 6 Cu at 3.39 Å", "Au": "6 Sc at 2.91 Å and 6 Au at 3.39 Å", "C": "6 Sc (3 at 2.28 and 3 at 2.32 Å) [CSc₆ octahedron, angles 85 to 96°]"}, "lowest_mixture_of_other_formulas": [{"formula": "Sc4C3", "space_group": "I-43d", "share_of_atoms": 0.406, "formation_energy_eV_per_atom": -0.641, "structure_is_from": "the Materials Project"}, {"formula": "Sc3AuC", "space_group": "Pnma", "share_of_atoms": 0.38, "formation_energy_eV_per_atom": -0.76, "structure_is_from": "OQMD"}, {"formula": "ScCu4Au", "space_group": "F-43m", "share_of_atoms": 0.188, "formation_energy_eV_per_atom": -0.328, "structure_is_from": "OQMD"}, {"formula": "ScAu2", "space_group": "I4/mmm", "share_of_atoms": 0.027, "formation_energy_eV_per_atom": -0.874, "structure_is_from": "the Materials Project"}], "energy_above_that_mixture_meV_per_atom": 112}, "notes_on_the_results": {"notes": ["Through its 3 C, each Sc shares edges with 3 Sc, and corners with 9 Sc (Sc–C–Sc 94 to 178°). That count leaves out Cu and Au.", "The formation energy is relative to hcp Sc (ferromagnetic in r²SCAN, unlike the real metal; the moments lower that metal by about 40 meV per Sc atom), fcc Cu, fcc Au and graphite.", "The magnetic order is undecided, since the lowest states are too close to rank with confidence. DFT often gives a metal weak moments that the real one lacks, so this one's may not be real."]}, "run_times": {"relaxation_and_ground_state": ["The learned potential PET-MAD, first guess at the structure, which DFT may not use (8 atoms): 10 s on 4 vCPUs (AMD EPYC).", "r²SCAN single point, 10 runs (8 atoms): from 10 s (363 k-points, light settings) to 1.7 min (363 k-points, spin-polarised, light settings) on 4 vCPUs (Intel Xeon), summing to 6.8 min.", "r²SCAN single point, 2 runs (16 atoms, 288 k-points, spin-polarised, light settings): 52 s to 1.7 min each on 16 vCPUs (Intel Xeon).", "r²SCAN relaxation (8 atoms, 363 k-points, spin-polarised, 6 steps): 11 s on 16 vCPUs (AMD EPYC).", "r²SCAN relaxation (8 atoms, 363 k-points, 5 steps): 25 s on 4 vCPUs (Intel Xeon).", "r²SCAN single point with band energies (8 atoms, 900 k-points, bands at 144 k-points, spin-polarised): 28 s on 16 vCPUs (Intel Xeon).", "r²SCAN single point with density of states (8 atoms, 243 k-points, 1,944-point k-mesh for the density of states, spin-polarised): 27 s on 16 vCPUs (Intel Xeon).", "r²SCAN+SOC single point with density of states (8 atoms, 243 k-points, 1,944-point k-mesh for the density of states): 33 s on 16 vCPUs (AMD EPYC).", "Together these used 97 vCPU-minutes."]}}